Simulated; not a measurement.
{"formula": "MnCo2Ga8", "space_group": "Cmmm", "property": "dilute substitutional solute", "of": {"solute": "Si"}, "method": {"name": "r²SCAN supercell, relaxed in a fixed cell and corrected for its strain", "program": "dft", "known_error": "In pure non-magnetic metals, plain r²SCAN missed 22 measured heats of solution by 0.13 eV on average and up to 0.5, 32 changes of volume by 0.6 Å³ and up to 3.8, with transition metals' the worst, and 18 bindings with a vacancy by 0.07 eV and up to 0.2, and all three heats at saturation were 0.3 to 0.7 eV too high; no compound was checked; no magnet was checked in this functional."}, "notes": ["One atom of Si took the place of one of Ga or Mn or Co in an antiferromagnetic supercell of 88 atoms that repeats every 10.6 Å, and the atoms were relaxed in the fixed cell. Each of six unlike sites was calculated.", "An element's sites are numbered in the order in which the structure lists them.", "The remaining notes are on the crystal's structure and ground state.", "r²SCAN puts the magnetic metals Cr, Fe and Co too low in energy beside many of their compounds, so one that has been made can seem unstable, most of all where that element is among its competing phases.", "r²SCAN can give a metal moments that are too large, or that the real one lacks, and can choose the wrong order."], "caution": "Some of these results are doubtful; see the notes after them.", "values": {"heat_of_solution_from_its_element_eV": null, "heat_of_solution_at_saturation_eV": null, "change_of_volume_Å3_per_solute_atom": null}, "structure": {"cell": {"a": 8.168, "b": 10.494, "c": 4.155}, "sites": [["Mn", "2a", 0, 0, 0], ["Co", "4i", 0, 0.2449, 0], ["Ga", "4j", 0, 0.132, 0.5], ["Ga", "4j", 0, 0.3815, 0.5], ["Ga", "8p", 0.236, 0.3756, 0]], "relaxed_in": "r²SCAN", "starting_structure": "a calculated one from the Alexandria database"}, "ground_state": {"method": "r²SCAN", "program": "dft", "energy_above_hull_meV_per_atom": 38, "magnetic_order": "antiferromagnetic", "kind_of_order_is_decided_in_this_method": false}, "notes_on_the_results": {"notes": ["With the Si on Co, a check fails. It changes the moments of atoms over 5.1 Å away by up to 0.6 μB, so the supercell has left the crystal's magnetic state. So the numbers below are only as calculated, and none counts as a value.", "Its heat of solution on Ga2 is 0.15 eV, counted from Si (space group Fd-3m). By these energies the host lies above a mixture of other phases, and so can't grow in equilibrium. The conditions that those would set stand in for its growth, with a chemical potential, counted from the element at 0 K, of −0.08 eV for Ga. The heat would be 0.17 eV on Ga3, 0.18 eV on Ga1, 0.19 eV on Ga3, 1.01 eV on Mn and 1.09 eV on Co. At saturation the heat on Ga2 is 0.68 eV, with chemical potentials, counted from the elements at 0 K, of −0.53 eV for Si and −0.08 eV for Ga, in equilibrium with solid CoGa₃ from the Materials Project, solid MnGa from the Materials Project, solid MnGa₄ from the Materials Project and solid Co₂MnSi from the Materials Project. The higher the heat at saturation, the less dissolves. The host lies 38 meV per atom above its competing phases of other formulas, and is taken as level with them for the chemical potentials, which is a convention: setting them by the host and some of those phases could move a heat by many times that much.", "With the Si on Ga2, relaxing moves the nearest atoms: 6 Ga by between 0.08 Å inwards and 0.06 Å outwards; 2 Co by 0.08 Å inwards. The Si ends 0.08 Å off the site, and as nearest neighbours has 2 Co at 2.40 Å and 6 Ga at 2.49 to 2.78 Å. By the cell's stress and the host's bulk modulus, each atom of Si would shrink the crystal by 3.5 Å³, or 21% of a mean atom's volume. The Si itself has next to no moment. The cell has a net moment of 0.14 μB.", "On Ga3 the Si would change the volume by −2.7 Å³, and has 2 Co at 2.28 to 2.35 Å, 1 Mn at 2.48 Å and 4 Ga at 2.61 to 2.80 Å. On Ga1 it would change the volume by −2.9 Å³, and has 2 Co at 2.30 Å, 2 Mn at 2.48 Å and 4 Ga at 2.59 to 2.85 Å. On Ga3 it would change the volume by −3.1 Å³, and has 2 Co at 2.27 to 2.34 Å, 1 Mn at 2.46 Å and 2 Ga at 2.60 to 2.64 Å. On Mn it would change the volume by +0.6 Å³, and has 2 Co at 2.32 Å and 8 Ga at 2.55 to 2.61 Å.", "No site between the atoms was calculated. Each cell was relaxed again after the Si had been pushed 0.3 Å off its place, so that no symmetry could hold it. That gained no more than 0.02 eV. A lower form may still have been missed. Zero-point motion and the entropy of vibrations are left out.", "The remaining notes are on the crystal's structure and ground state.", "The magnetic order is undecided, since the lowest states are too close to rank with confidence.", "In its magnetic order, a distortion shifts atoms by up to 0.02 Å, which is averaged out in the structure that is given."]}, "run_times": {"this_property": ["Choice of a supercell: 2 s on 16 vCPUs (Intel Xeon).", "r²SCAN single point, 9 runs (spin-polarised): from 39 s (22 atoms, 480 k-points) to 25 min (88 atoms, 120 k-points) on 16 vCPUs, summing to 78 min.", "r²SCAN relaxation in a fixed cell, 18 runs (88 atoms, 12 k-points, spin-polarised): from 76 s (4 steps) to 5.1 min (6 steps) on 16 vCPUs, summing to 51 min.", "Together these used 34 vCPU-hours.", "Its runs, timed or not, include those on the perfect crystal, but not any shared ones behind its elements' energies and its competing phases."]}}